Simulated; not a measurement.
{"formula": "TeO3", "space_group": "P6_322", "property": "orbital make-up of the electronic states", "method": {"name": "r²SCAN, with Löwdin's projections of the states", "program": "our DFT code", "known_error": "In our tests on 61 crystals, our DFT code and VASP agreed within 0.05 eV on a centre and 1 point on a share nine times in ten, but another choice of orbitals often changes a share by 10 to 60% of itself, and typically moves a centre by 0.1 eV, or by 0.3 for an early metal's d and 0.7 for a metal's p."}, "notes": ["Our DFT code projects the states on free atoms' orbitals, made orthogonal by Löwdin's method, and our own script averages over energy, so counts and shares are approximate.", "A shell's centre is the mean energy of the middle 80% of its filled states, over all its element's atoms, and its marks are the means around their 10% and 90% points. Its count includes its share of the bonds, so a formally empty shell has one too.", "What a shell has below the lowest energy that is counted, as in the 2s bands of N, O and F, is left out, so its count can be short.", "Energies are from the valence-band top, and states are counted down to −12 eV, or −17 for Te 5s. A shell may have gaps between its marks, so its centre is a mean and needn't be a level. Weight in a distant band can pull a mark far out, and the centre too.", "The shares of the highest filled and the lowest empty state are means over any states that are degenerate with them. Those within 0.3 eV can differ, since a flatter band nearby can outweigh that state.", "The rest of the states lies in shells that aren't named, such as most elements' outer s, or in no orbital, as between the atoms.", "These states are calculated without spin–orbit coupling, which would split Te 5p."], "structure": {"cell": {"a": 4.77, "c": 4.45}, "sites": [["Te", "2c", "1/3", "2/3", 0.25], ["O", "6g", 0.3395, 0, 0]], "relaxed_in": "r²SCAN", "starting_structure": "a calculated one from the Open Quantum Materials Database"}, "values": {"filled_shells": {"Te 5s": {"electrons_per_atom": 0.7, "centre_eV": -10.22, "lower_mark_eV": -12.2, "upper_mark_eV": -6.0}, "Te 5p": {"electrons_per_atom": 1.3, "centre_eV": -5.99, "lower_mark_eV": -9.0, "upper_mark_eV": -3.0}, "O 2p": {"electrons_per_atom": 5.0, "centre_eV": -2.38, "lower_mark_eV": -6.9, "upper_mark_eV": -0.3}}, "shares_within_0.3_eV_of_the_valence_band_top_percent": {"O 2p": 98, "the rest": 2}, "shares_within_0.3_eV_of_the_conduction_band_bottom_percent": {"O 2p": 48, "Te 5s": 37, "the rest": 15}, "shares_of_the_highest_filled_state_percent": {"O 2p": 99, "the rest": 1}, "shares_of_the_lowest_empty_state_percent": {"O 2p": 45, "Te 5s": 39, "the rest": 16}}, "ground_state": {"method": "r²SCAN", "program": "our DFT code", "energy_above_hull_meV_per_atom": 76, "magnetic_order": "none"}, "notes_on_the_results": {"notes": ["The remaining notes are on the crystal's structure and ground state.", "The crystal lies 76 meV per atom above another structure of this formula, a measured one (COD 7035629) in space group R-3c.", "At its size, the gap in r²SCAN is typically 20 to 40% too narrow, by our tests, and can be under half the real one."]}, "run_times": {"this_property": ["Our DFT code, r²SCAN single point with density of states (8 atoms, 7×7×7 k-mesh, 2,548-point k-mesh for the density of states): 23 s on 4 vCPUs (AMD EPYC)."]}}